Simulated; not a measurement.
{"formula": "TiNbB3", "space_group": "Cmcm", "property": "orbital make-up of the electronic states", "method": {"name": "r²SCAN, with Löwdin's projections of the states", "program": "our DFT code", "known_error": "In our tests on 61 crystals, our DFT code and VASP agreed within 0.05 eV on a centre and 1 point on a share nine times in ten, but another choice of orbitals often changes a share by 10 to 60% of itself, and typically moves a centre by 0.1 eV, or by 0.3 for an early metal's d and 0.7 for a metal's p."}, "notes": ["Our DFT code projects the states on free atoms' orbitals, made orthogonal by Löwdin's method, and our own script averages over energy, so counts and shares are approximate.", "A shell's centre is the mean energy of the middle 80% of its filled states, over all its element's atoms, and its marks are the means around their 10% and 90% points. Its count includes its share of the bonds, so a formally empty shell has one too.", "Energies are from the Fermi level, and states are counted down to −17 eV. A shell may have gaps between its marks, so its centre is a mean and needn't be a level. Weight in a distant band can pull a mark far out, and the centre too.", "Densities of states are of both spins, and are converged to about 5%, except beside narrow peaks and in dips. Those at the Fermi level are averaged over about 0.1 eV, so beside a steep edge they take in its tail.", "The rest of the states lies in shells that aren't named, such as most elements' outer s, or in no orbital, as between the atoms. Most metals' empty p shells aren't projected on, so their neighbours' counts and shares take in part of that weight."], "structure": {"cell": {"a": 3.264, "b": 19.256, "c": 3.085}, "sites": [["Ti", "4c", 0, 0.0678, 0.25], ["Nb", "4c", 0, 0.7975, 0.25], ["B", "4c", 0, 0.387, 0.25], ["B", "4c", 0, 0.4774, 0.25], ["B", "4c", 0, 0.6616, 0.25]], "relaxed_in": "r²SCAN", "starting_structure": "a calculated one, made by putting other elements into a structure from the Materials Project or the Crystallography Open Database and relaxing it with the learned potential PET-OMat"}, "values": {"filled_shells": {"Ti 3d": {"electrons_per_atom": 2.8, "centre_eV": -3.14, "lower_mark_eV": -8.0, "upper_mark_eV": -0.9}, "Nb 4d": {"electrons_per_atom": 4.1, "centre_eV": -3.19, "lower_mark_eV": -7.2, "upper_mark_eV": -1.0}, "B 2p": {"electrons_per_atom": 2.5, "centre_eV": -4.96, "lower_mark_eV": -9.5, "upper_mark_eV": -2.4}}, "states_at_the_fermi_level_per_eV_per_atom": 0.15, "mean_states_per_eV_per_atom_in_ranges_from_the_fermi_level": {"−1.5 to 0 eV": 0.21, "−0.3 to 0 eV": 0.13, "0 to 0.3 eV": 0.21, "0 to 1.5 eV": 0.32}, "shares_at_the_fermi_level_percent": {"Nb 4d": 45, "Ti 3d": 37, "B 2p": 15, "the rest": 2}, "states_at_the_fermi_level_per_eV_per_atom_of_its_element": {"Ti 3d": 0.28, "Nb 4d": 0.34, "B 2p": 0.037}}, "ground_state": {"method": "r²SCAN", "program": "our DFT code", "energy_above_hull_meV_per_atom": 19, "magnetic_order": "none"}, "notes_on_the_results": {"notes": ["Within 1.5 eV of the Fermi level the density of states, per eV and atom and averaged over about 0.1 eV, is highest (0.45) at the upper end of that range. Within 1.5 eV of the Fermi level it is lowest (0.13) at −0.30 eV."]}, "run_times": {"this_property": ["Our DFT code, r²SCAN single point with density of states (10 atoms, 1,452 k-points, 8,400-point k-mesh for the density of states): 17 s on 16 vCPUs (AMD EPYC)."]}}